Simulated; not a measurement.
{"formula": "La2NiPtN", "space_group": "P4/mmm", "property": "magnetic ground state among collinear orders", "method": {"name": "r²SCAN", "program": "dft", "known_error": "On metals of V to Ni other than oxides and halides in our tests, it told rightly whether a magnet has a net moment or is an antiferromagnet in 82 of 96, made strong magnets' net moments 14% too large on average, and gave moments to 13 of 22 that have no magnetic order. Its competing phases and elements may have used any of our builds. Put on one zero, their energies agreed within 0.13 meV per atom in nine of ten, but about one magnetic run in fifty ended in another state."}, "notes": ["The moments are spins alone, and a site's is that within a sphere whose radius is about 0.4 of its atom's shortest bond.", "The values with spin–orbit coupling rest on a further run, with no atom moved and the spins started along c. All the others leave it out.", "Moments that are too large can reverse the polarisation's sign, as they do in iron.", "In our tests r²SCAN made most magnetic metals' net moments too large, a few by over half. A weak moment can be several times too large, and even a large one may not be real."], "caution": "Some of these results are doubtful; see the notes after them.", "structure": {"cell": {"a": 5.183, "c": 3.667}, "sites": [["La", "2e", 0, 0.5, 0.5], ["Ni", "1a", 0, 0, 0], ["Pt", "1c", 0.5, 0.5, 0], ["N", "1b", 0, 0, 0.5]], "relaxed_in": "r²SCAN", "starting_structure": "a calculated one from the Alexandria database"}, "values": {"magnetic_order": "ferromagnetic", "kind_of_order_is_decided_in_this_method": false, "net_moment_μB_per_formula_unit": 0.48, "magnetisation_T": 0.057, "site_moments_μB": {"Ni": 0.36, "N": 0.12}, "spin_polarisation_at_fermi_level_percent": -11, "with_spin_orbit": {"sizes_of_spin_moments_μB": {"Ni": 0.41}, "net_spin_moment_μB_per_formula_unit": 0.59}, "without_it_on_the_same_k_points": {"sizes_of_spin_moments_μB": {"Ni": 0.39}, "net_spin_moment_μB_per_formula_unit": 0.54}, "list_of_orders": [{"order": "parallel spins", "energy_meV_per_magnetic_atom": 0}, {"order": "spins opposed in half of the Ni–Ni pairs at 5.18 Å", "energy_meV_per_magnetic_atom": 5.5}, {"order": "spins opposed in all of the Ni–Ni pairs at 5.18 Å", "energy_meV_per_magnetic_atom": 6.5}, {"order": "no moments", "energy_meV_per_magnetic_atom": 15.6}]}, "ground_state": {"method": "r²SCAN", "program": "dft", "energy_above_hull_meV_per_atom": 112}, "notes_on_the_results": {"notes": ["By their coarse meshes of k-points, the list's energies can be several meV off.", "The polarisation is averaged over about 0.1 eV, and is negative since it favours the minority spin.", "The magnetic order is undecided, since the lowest states are too close to rank with confidence. One of them has opposed spins and no net moment, and the values are for another. The pairs that N bridges at over 140° are Ni–N–Ni at 3.67 Å (180°). DFT often gives a metal weak moments that the real one lacks, so this one's may not be real.", "This is the lowest state found from nine collinear starts. The list's distances and energies, per Ni, are from rougher runs with fewer k-points, on the structure relaxed from parallel spins. With the full k-points, and relaxed only where that promised a gain, the best other state lies 3.7 meV per Ni higher."]}}